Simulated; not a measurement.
{"formula": "LaAgAl", "space_group": "Pnma", "property": "vacancy", "of": {"defect": "Al vacancy", "charge": 0}, "method": {"name": "r²SCAN supercell, relaxed in a fixed cell", "program": "dft", "known_error": "In 25 pure metals the vacancy's energy was 0.3 eV from the measured one on average and up to 1.1 eV off; no alloy or metallic compound was checked, and of magnetic compounds only two oxides, whose O vacancies were 0.3 and 0.9 eV too high."}, "notes": ["It is in a supercell of 48 atoms that repeats every 10.9 Å.", "In the compound the chemical potential of Al is at most its element's, and wherever it is lower, the vacancy costs less by as much."], "caution": "The crystal's structure or ground state is in some doubt; see the notes after the results.", "structure": {"cell": {"a": 7.851, "b": 4.798, "c": 7.585}, "sites": [["La", "4c", 0.0141, 0.25, 0.1895], ["Ag", "4c", 0.3202, 0.25, 0.915], ["Al", "4c", 0.182, 0.25, 0.591]], "relaxed_in": "r²SCAN", "starting_structure": "a calculated one from the Alexandria database"}, "values": {"formation_energy_with_its_atom_put_in_its_element_eV": 1.25, "the_same_with_no_atom_moved_eV": 1.45, "element_as": "fcc Al (space group Fm-3m)", "change_of_net_moment_muB": 0.0}, "ground_state": {"method": "r²SCAN", "program": "dft", "energy_above_hull_meV_per_atom": 38, "magnetic_order": "none"}, "notes_on_the_results": {"notes": ["Relaxing moves the nearest atoms: 4 Ag by between 0.01 Å inwards and 0.29 Å outwards.", "A learned potential (PET-OMat) gave DFT its first guess, and found no other low minimum by pushing the atoms around this vacancy.", "The remaining notes are on the crystal's structure and ground state.", "The crystal lies 38 meV per atom above another structure of this formula, one built by analogy with a form of LaAuAl, in space group Imm2."]}, "run_times": {"this_property": ["The learned potential PET-OMat, relaxations of a supercell with a vacancy (47 atoms, 1 defect position): 23 s on 16 vCPUs (Intel Xeon).", "r²SCAN relaxation in a fixed cell, 2 runs (16 k-points, 4 steps): 38 s (47 atoms) and 1.8 min (48 atoms) on 16 vCPUs.", "r²SCAN single point, 5 runs: from 18 s (12 atoms, 512 k-points) to 1.9 min (47 atoms, 128 k-points) on 16 vCPUs, summing to 6.2 min.", "r²SCAN single point (12 atoms, 64 k-points): 21 s on 4 vCPUs (Intel Xeon).", "Together these used 2.4 vCPU-hours.", "Its runs, timed or not, include those on the perfect crystal, but not any shared ones behind its element's energy."]}}